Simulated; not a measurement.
{"formula": "CmB4O8", "space_group": "C2/c", "property": "magnetic ground state among collinear orders", "method": {"name": "r²SCAN", "program": "dft", "known_error": "On compounds of Ce, Yb and the actinides in our tests, it told rightly whether a magnet has a net moment or is an antiferromagnet in 29 of 41, and gave moments to 30 of 43 that have no magnetic order."}, "notes": ["The moments are spins alone, and a site's is that within a sphere whose radius is about 0.4 of its atom's shortest bond.", "A label such as O1 counts that element's sites, in the structure's order.", "The values with spin–orbit coupling rest on a further run, with no atom moved and the spins started along c. All the others leave it out.", "The polarisation is averaged over about 0.1 eV.", "Nearly all the compounds of Cm from which the hull is built are copies of like elements' compounds, so a missing competing phase is likelier than usual.", "A partly filled 5f shell has several states in r²SCAN, and a calculation can end in one that is up to 0.1 eV per atom above the lowest, with another gap and another ranking of the magnetic orders.", "The moments on curium are the spins alone, without the orbital moment, which opposes the spin and is usually as large or larger. The real moments on curium, and their order, may be quite different, or they may vanish.", "r²SCAN can choose the wrong magnetic order in a metal."], "caution": "Some of these results are doubtful; see the notes after them.", "values": {"magnetic_order": "ferromagnetic", "kind_of_order_is_decided_in_this_method": true, "net_moment_μB_per_formula_unit": 6.0, "magnetisation_T": 0.62, "site_moments_μB": {"Cm": 6.21, "O1": -0.16, "O2": -0.03, "O3": -0.07}, "spin_polarisation_at_fermi_level_percent": 100, "whole_band_gap_of_the_insulating_spin_eV": 3.99, "with_spin_orbit": {"sizes_of_spin_moments_μB": {"Cm": 5.97, "O": {"from": 0.01, "to": 0.14}}, "net_spin_moment_μB_per_formula_unit": 5.83}, "without_it_on_the_same_k_points": {"sizes_of_spin_moments_μB": {"Cm": 6.21, "O": {"from": 0.01, "to": 0.16}}, "net_spin_moment_μB_per_formula_unit": 6.0}, "list_of_orders": [{"order": "parallel spins", "energy_meV_per_magnetic_atom": 0}, {"order": "spins opposed in none of the Cm–Cm pairs at 3.91 Å, none at 4.22 Å and all at 7.33 Å", "energy_meV_per_magnetic_atom": 6.0}, {"order": "spins opposed in half of the Cm–Cm pairs at 3.91 Å, none at 4.22 Å and none at 7.33 Å", "energy_meV_per_magnetic_atom": 59}, {"order": "spins opposed in half of the Cm–Cm pairs at 3.91 Å, none at 4.22 Å and half at 7.33 Å", "energy_meV_per_magnetic_atom": 61}, {"order": "spins opposed in all of the Cm–Cm pairs at 3.91 Å, all at 4.22 Å and half at 7.33 Å", "energy_meV_per_magnetic_atom": 84}]}, "structure": {"cell": {"a": 15.966, "b": 4.219, "c": 7.295, "beta": 114.14}, "sites": [["Cm", "4e", 0, 0.1663, 0.25], ["B", "8f", 0.1404, 0.3102, 0.9952], ["B", "8f", 0.1955, 0.198, 0.7064], ["O", "8f", 0.0516, 0.2395, 0.9945], ["O", "8f", 0.1333, 0.1945, 0.8029], ["O", "8f", 0.1549, 0.3521, 0.5133], ["O", "8f", 0.2161, 0.1429, 0.1688]], "relaxed_in": "r²SCAN", "starting_structure": "a guess, made by putting other elements into another crystal's structure, with its cell estimated from like compounds, by learned potentials and a fit to DFT's volumes"}, "ground_state": {"method": "r²SCAN", "program": "dft", "energy_above_hull_meV_per_atom": 81}, "notes_on_the_results": {"notes": ["By their coarse meshes of k-points, the list's energies can be several meV off.", "This is the lowest state found from ten collinear starts. The list's distances and energies, per Cm, are from rougher runs with fewer k-points, on the structure relaxed from parallel spins. With the full k-points, and relaxed only where that promised a gain, the best other state lies 5.6 meV per Cm higher. The list leaves out further states, from +63 up.", "The ground state's Fermi level lies about 0.3 eV below a gap of about 3.4 eV, with 2 holes between them for every 26 atoms. It is a half-metal, with its gap in the minority spin. r²SCAN puts the filled 5f levels of curium too high and the empty ones too low, which can close a gap, and then makes its magnetic order and spin polarisation unreliable. Such salts are usually insulators, so the real crystal may well have a gap."]}}